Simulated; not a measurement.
{"formula": "SrScAg2", "space_group": "P4/mmm", "property": "orbital make-up of the electronic states", "method": {"name": "r²SCAN, with Löwdin's projections of the states", "program": "our DFT code", "known_error": "In our tests on 61 crystals, our DFT code and VASP agreed within 0.05 eV on a centre and 1 point on a share nine times in ten, but another choice of orbitals often changes a share by 10 to 60% of itself, and typically moves a centre by 0.1 eV, or by 0.3 for an early metal's d and 0.7 for a metal's p."}, "notes": ["Our DFT code projects the states on free atoms' orbitals, made orthogonal by Löwdin's method, and our own script averages over energy, so counts and shares are approximate.", "A shell's centre is the mean energy of the middle 80% of its filled states, over all its element's atoms, and its marks are the means around their 10% and 90% points. Its count includes its share of the bonds, so a formally empty shell has one too.", "Energies are from the Fermi level, and states are counted down to −12 eV, or −17 for Sc 3d. A shell may have gaps between its marks, so its centre is a mean and needn't be a level. Weight in a distant band can pull a mark far out, and the centre too.", "Densities of states are of both spins, and are converged to about 5%, except beside narrow peaks and in dips. Those at the Fermi level are averaged over about 0.1 eV, so beside a steep edge they take in its tail.", "The rest of the states lies in shells that aren't named, such as most elements' outer s, or in no orbital, as between the atoms. Most metals' empty p shells aren't projected on, so their neighbours' counts and shares take in part of that weight.", "The empty d shell of Sr is projected on for the shares, and not for the counts.", "The d shells of Sr and Sc are wide enough to take in part of the neighbours' states, so their weight in the filled states and at the Fermi level can be too high."], "values": {"filled_shells": {"Sc 3d": {"electrons_per_atom": 1.9, "centre_eV": -1.61, "lower_mark_eV": -5.3, "upper_mark_eV": -0.1}, "Ag 4d": {"electrons_per_atom": 9.8, "centre_eV": -5.17, "lower_mark_eV": -5.7, "upper_mark_eV": -4.6}}, "states_at_the_fermi_level_per_eV_per_atom": 0.9, "mean_states_per_eV_per_atom_in_ranges_from_the_fermi_level": {"−1.5 to 0 eV": 0.48, "−0.3 to 0 eV": 0.8, "0 to 0.3 eV": 0.77, "0 to 1.5 eV": 0.86}, "shares_at_the_fermi_level_percent": {"Sc 3d": 36, "Sr 4d": 28, "Ag 4d": 4, "the rest": 32}, "states_at_the_fermi_level_per_eV_per_atom_of_its_element": {"Sr 4d": 1.02, "Sc 3d": 1.31, "Ag 4d": 0.063}}, "structure": {"cell": {"a": 3.599, "c": 7.473}, "sites": [["Sr", "1a", 0, 0, 0], ["Sc", "1b", 0, 0, 0.5], ["Ag", "2h", 0.5, 0.5, 0.3027]], "relaxed_in": "r²SCAN", "starting_structure": "a calculated one from the Alexandria database"}, "ground_state": {"method": "r²SCAN", "program": "our DFT code", "energy_above_hull_meV_per_atom": 70, "magnetic_order": "none"}, "notes_on_the_results": {"notes": ["Within 1.5 eV of the Fermi level the density of states, per eV and atom and averaged over about 0.1 eV, is highest (1.35) at +1.10 eV. Within 1.5 eV of the Fermi level it is lowest (0.25) at −1.25 eV."]}, "run_times": {"this_property": ["Our DFT code, r²SCAN single point with density of states, 2 runs (4 atoms, 500 k-points, 2,916-point k-mesh for the density of states): 23 to 27 s each on 4 vCPUs (AMD EPYC).", "Of these, the runs added for the analysis of the shells (methods run: r²SCAN) used 1.8 vCPU-minutes.", "Of these, the runs added for the analysis of the Fermi level (methods run: r²SCAN) used 92 vCPU-seconds.", "A calculation may also rest on runs that weren't added for it."]}}